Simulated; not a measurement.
{"material": "RuO₂ on GaN(000-1)", "family": "contacts to nitride semiconductors", "design": {"semiconductor": "GaN", "face": "(000-1)", "contact": "RuO2"}, "name": "RuO₂ on GaN(000-1)", "semiconductor": "GaN", "semiconductor_face": "(000-1)", "contact": "RuO2", "contact_structure": "rutile type", "contact_space_group": "P4_2/mnm", "spin": "none, so any magnetic order is left out", "terminating_element": null, "segregated_element": null, "method": "Periodic cells of alternating semiconductor and contact, each with two interfaces and its own orientation of the contact, which takes the strain. The learned potential PET-MAD chose each cell's endings and arrangement. Our DFT code then relaxed all but the semiconductor's middle in r²SCAN (PAW, 480 eV). A barrier joins r²SCAN's Fermi level to the bulk's HSE06 band edges through the electrostatic potential in that middle, with spin–orbit coupling in the valence edge. It is the named face's, and the interface energy is the mean of that face's and the opposite one's. The interface energy is against the bulk semiconductor and the strained contact, whose strain energy is the learned potential's, at the chemical potentials given, which are in the middle of any range that is left free, and against the pure element for any added atoms. That with no reservoir has each cell at the potentials that favour it least, of those that the two crystals allow. A relaxation has settled once its forces are under 0.12 eV/Å and the next step promises under 0.03 eV, or once they are under 0.35 eV/Å and two steps have gained under 0.03 eV.", "check_against_measurements": {"summary": "This method failed its comparison with measurements on such contacts. Against published electron barriers of 13 contacts on GaN and AlN, it was 1.16 eV off (root mean square), though studies of n-type and p-type layers differ by more than that among themselves. Within one study, the difference between two contacts was 1.00 eV off, which is worse than the 0.42 eV of predicting none. AlGaN₂, BN, most compounds and interface energies are unchecked. That comparison came before the search was made to favour stoichiometric faces, and a rerun of most of its cases was still worse than predicting none. The calculated gaps of GaN and AlN are 3.15 and 5.61 eV, against a measured 3.43 (Liu et al., MRS Proceedings) and 6.02 (Physical Review B 82, 075208, 2010). So these values are this method's, and aren't known to be a real contact's.", "properties": {}}, "notes": ["on this polar face the barrier is rough, as the potential's slope in the semiconductor's middle is followed in a straight line to the face", "every interface is clean and at 0 K; the search lets the outer 3 to 4 Å of each crystal mix, which for a reactive metal can take up most or all of the contact, as that may be only 11 Å thick", "the search is short and can miss the lowest arrangement, and the barriers have no image lowering or band bending", "the k-mesh is shifted to leave out the zone's centre, so states at a band's very edge aren't sampled; a negative barrier means that the Fermi level lies in the band, and its size is rough", "VASP supplied the band edges' small steps from the k-mesh to the true extrema, and the spin–orbit shift", "in choosing the cells, any more or less N than a stoichiometric face has was priced at whichever end of the semiconductor's range of chemical potentials favours it least", "the search could add or remove outer atoms, so the element that meets the contact needn't be the one that usually ends this face"], "caution": "Some of these results are doubtful; see the notes after them.", "electron_barrier_eV": 1.79, "hole_barrier_eV": 1.36, "hse06_band_gap_eV": 3.15, "interface_energy_J_per_m2": -1.18, "interface_energy_with_no_reservoir_J_per_m2": 0.63, "values_are": "means over the cells", "cells_without_a_result": 0, "barrier_standard_error_eV": 0.97, "barrier_standard_error_is": "from these cells' scatter", "chemical_potentials_against_the_elements_eV": {"Ga": -0.65, "N": -0.65, "Ru": -1.77, "O": -0.89}, "cells": [{"contact_face": "(101)", "contact_strains_percent": [1.3, -5.1], "area_angstrom2": 70.4, "formula": "Ga72N62O60Ru24", "electron_barrier_eV": 0.82, "hole_barrier_eV": 2.34, "interface_energy_J_per_m2": -1.25, "rough_electron_barrier_at_the_opposite_face_eV": 0.49, "k_mesh": [6, 2, 1], "largest_force_eV_per_angstrom": 0.088, "relaxation_settled": true, "thickest_mixed_layer_angstrom": 0.9, "contact_atoms": 84, "contact_atoms_over_3.6_angstrom_from_the_semiconductors": 48, "structure_from_the_learned_potential": {"lattice_angstrom": [[4.783, 2.761, 0.0], [-6.377, 11.045, 0.0], [1.206, -2.936, 34.332]], "species": ["O", "O", "O", "O", "O", "O", "Ru", "Ru", "Ru", "Ru", "Ru", "Ru", "O", "O", "O", "O", "O", "O", "O", "O", "O", "Ga", "Ga", "Ga", "Ga", "Ga", "Ga", "Ga", "Ga", "N", "O", "N", "N", "N", "N", "N", "Ga", "Ga", "Ga", "Ga", "Ga", "Ga", "Ga", "N", "N", "Ga", "N", "N", "N", "N", "N", "N", "Ga", "Ga", "Ga", "Ga", "Ga", "Ga", "Ga", "Ga", "N", "N", "N", "N", "N", "N", "N", "N", "Ga", "Ga", "Ga", "Ga", "Ga", "Ga", "Ga", "Ga", "N", "N", "N", "N", "N", "N", "N", "N", "Ga", "Ga", "Ga", "Ga", "Ga", "Ga", "Ga", "Ga", "N", "N", "N", "N", "N", "N", "N", "N", "Ga", "Ga", "Ga", "Ga", "Ga", "Ga", "Ga", "Ga", "N", "N", "N", "N", "N", "N", "N", "N", "Ga", "Ga", "Ga", "Ga", "Ga", "Ga", "Ga", "Ga", "N", "N", "N", "N", "N", "N", "N", "N", "Ga", "Ga", "Ga", "Ga", "Ga", "Ga", "Ga", "Ga", "N", "N", "N", "N", "N", "N", "N", "N", "Ga", "Ga", "Ga", "O", "O", "O", "Ga", "Ga", "Ga", "Ga", "Ga", "O", "O", "O", "O", "O", "O", "O", "O", "O", "O", "O", "Ru", "Ru", "Ru", "Ru", "Ru", "Ru", "O", "O", "O", "O", "O", "O", "O", "O", "O", "O", "O", "O", "Ru", "Ru", "Ru", "Ru", "Ru", "Ru", "O", "O", "O", "O", "O", "O", "O", "O", "O", "O", "O", "O", "Ru", "Ru", "Ru", "Ru", "Ru", "Ru", "O", "O", "O", "O", "O", "O"], "cartesian_positions_angstrom": [[-1.352, 7.295, -14.517], [0.889, 8.934, -14.505], [0.721, 3.638, -14.295], [2.961, 5.336, -14.295], [-1.221, 12.539, -14.277], [-3.414, 10.887, -14.306], [0.351, 7.358, -13.642], [-2.976, 7.619, -13.64], [2.52, 3.636, -13.519], [-5.102, 11.364, -13.518], [-1.597, 10.779, -13.538], [-0.974, 4.191, -13.54], [-0.249, 5.801, -12.639], [-4.612, 7.804, -12.575], [2.06, 1.969, -12.559], [-0.41, 0.737, -12.521], [-2.73, 4.826, -12.554], [-1.88, 8.946, -12.552], [1.812, 4.482, -11.825], [-4.534, 10.407, -11.876], [-0.117, 3.664, -10.137], [-4.717, 8.678, -10.955], [1.734, 2.751, -10.812], [0.111, 5.526, -10.832], [-3.034, 5.428, -10.77], [0.045, 0.09, -10.758], [-1.611, 8.376, -10.759], [3.03, 5.334, -10.614], [-3.313, 11.095, -10.588], [-1.632, 11.969, -10.19], [0.087, 9.084, -10.13], [-1.544, 6.486, -10.18], [1.59, 6.444, -9.987], [-3.143, 9.217, -9.982], [1.527, 1.049, -9.923], [3.249, 3.597, -9.893], [-1.582, 6.459, -8.166], [-1.599, 11.961, -8.15], [1.591, 6.441, -8.054], [-3.189, 9.202, -8.064], [1.566, 0.948, -8.023], [3.206, 3.637, -8.003], [0.022, 9.197, -8.105], [-3.167, 5.538, -7.501], [-0.019, 5.518, -7.5], [-0.013, 3.67, -8.037], [-1.568, 8.28, -7.501], [-0.011, 11.027, -7.51], [3.187, 5.515, -7.454], [-3.186, 11.053, -7.471], [-1.579, 13.761, -7.417], [1.567, 2.787, -7.413], [-4.787, 8.278, -5.52], [-3.181, 11.046, -5.508], [-3.182, 5.533, -5.516], [-1.586, 8.283, -5.518], [-1.595, 2.761, -5.485], [-0.01, 5.527, -5.509], [0.009, -0.021, -5.476], [1.586, 2.766, -5.464], [-1.588, 11.948, -4.867], [-4.777, 11.963, -4.869], [0.003, 9.202, -4.889], [-3.188, 9.196, -4.896], [1.586, 6.448, -4.892], [-1.595, 6.447, -4.884], [3.193, 3.68, -4.87], [-0.009, 3.693, -4.87], [-1.594, 11.965, -2.917], [-4.783, 11.965, -2.917], [0.0, 9.204, -2.917], [-3.188, 9.204, -2.917], [1.594, 6.443, -2.917], [-1.594, 6.443, -2.917], [3.188, 3.682, -2.917], [0.0, 3.682, -2.917], [-4.783, 8.284, -2.277], [-3.188, 11.045, -2.277], [-3.188, 5.522, -2.277], [-1.594, 8.284, -2.277], [-1.594, 2.761, -2.277], [0.0, 5.522, -2.277], [0.0, 0.0, -2.277], [1.594, 2.761, -2.277], [-4.783, 8.284, -0.32], [-3.188, 11.045, -0.32], [-3.188, 5.522, -0.32], [-1.594, 8.284, -0.32], [-1.594, 2.761, -0.32], [0.0, 5.522, -0.32], [0.0, 0.0, -0.32], [1.594, 2.761, -0.32], [-1.594, 11.965, 0.32], [-4.783, 11.965, 0.32], [0.0, 9.204, 0.32], [-3.188, 9.204, 0.32], [1.594, 6.443, 0.32], [-1.594, 6.443, 0.32], [3.188, 3.682, 0.32], [0.0, 3.682, 0.32], [-1.594, 11.965, 2.277], [-4.783, 11.965, 2.277], [0.0, 9.204, 2.277], [-3.188, 9.204, 2.277], [1.594, 6.443, 2.277], [-1.594, 6.443, 2.277], [3.188, 3.682, 2.277], [0.0, 3.682, 2.277], [-4.783, 8.284, 2.917], [-3.188, 11.045, 2.917], [-3.188, 5.522, 2.917], [-1.594, 8.284, 2.917], [-1.594, 2.761, 2.917], [0.0, 5.522, 2.917], [0.0, 0.0, 2.917], [1.594, 2.761, 2.917], [-4.791, 8.285, 4.853], [-3.193, 11.04, 4.852], [-3.17, 5.515, 4.882], [-1.589, 8.262, 4.844], [-1.588, 2.767, 4.868], [0.006, 5.529, 4.868], [-0.018, 0.019, 4.844], [1.595, 2.784, 4.882], [-1.608, 11.99, 5.474], [-4.797, 11.969, 5.471], [-0.006, 9.193, 5.472], [-3.176, 9.184, 5.475], [1.602, 6.425, 5.545], [-1.573, 6.441, 5.563], [3.195, 3.706, 5.562], [-0.013, 3.702, 5.544], [-0.033, 9.185, 7.388], [-4.818, 11.951, 7.388], [-0.018, 3.726, 7.49], [-1.633, 12.017, 7.396], [1.62, 6.41, 7.491], [-3.166, 9.151, 7.398], [-1.548, 6.451, 7.525], [3.216, 3.723, 7.524], [1.573, 2.76, 8.005], [-0.05, 11.048, 7.949], [1.579, 8.27, 8.006], [-3.214, 11.007, 7.952], [0.014, 0.023, 8.205], [0.057, 5.53, 8.282], [-1.562, 2.813, 8.282], [-1.57, 8.289, 8.206], [1.596, 2.659, 9.881], [-0.118, 11.005, 9.837], [-3.282, 5.58, 9.883], [-3.327, 7.38, 10.177], [3.132, 1.72, 10.179], [1.886, 4.334, 10.548], [-3.286, 10.969, 9.84], [-1.627, 13.733, 10.239], [-1.679, 8.297, 10.241], [-1.549, 2.893, 10.3], [0.132, 5.5, 10.298], [-4.74, 9.983, 10.457], [-1.686, 4.995, 10.55], [-1.699, 10.239, 10.458], [0.097, 1.87, 10.711], [0.069, 7.437, 10.711], [0.15, 4.706, 12.099], [2.554, 6.067, 12.102], [-1.987, 8.226, 12.166], [-4.056, 11.786, 12.353], [-1.842, 13.5, 12.166], [0.207, 9.929, 12.355], [0.646, 1.205, 13.025], [-1.542, 4.92, 12.949], [-0.231, 8.246, 13.027], [1.892, 4.493, 12.949], [-2.357, 11.857, 13.104], [-3.666, 8.604, 13.105], [1.469, 2.812, 13.807], [-2.729, 10.162, 13.916], [-3.21, 5.391, 13.81], [-0.679, 6.516, 13.793], [-1.079, 1.677, 13.794], [-5.322, 9.125, 13.92], [-3.054, 7.966, 14.81], [-5.215, 11.652, 14.794], [-0.98, 4.292, 14.69], [-0.489, 8.99, 14.795], [-2.605, 12.702, 14.81], [1.63, 5.292, 14.69], [-2.148, 9.505, 15.66], [2.087, 2.15, 15.588], [-0.048, 5.815, 15.524], [-5.603, 9.959, 15.662], [-1.369, 2.578, 15.525], [-3.474, 6.262, 15.59], [-3.817, 9.996, 16.502], [0.41, 2.614, 16.375], [-1.688, 6.299, 16.424], [-1.224, 11.029, 16.506], [3.014, 3.675, 16.424], [0.878, 7.336, 16.375], [-1.559, 8.826, 17.425], [-3.709, 12.529, 17.387], [0.579, 5.135, 17.272], [-3.758, 7.096, 17.392], [-5.898, 10.806, 17.427], [-1.643, 3.457, 17.272], [-0.636, 10.345, 18.273], [3.588, 3.017, 18.231], [1.477, 6.677, 18.125], [-4.117, 10.847, 18.264], [0.136, 3.467, 18.125], [-1.969, 7.131, 18.229], [-2.305, 10.868, 19.102], [1.903, 3.474, 19.026], [-0.18, 7.102, 19.021], [-4.505, 9.146, 19.106], [-0.333, 1.818, 19.022], [-2.416, 5.443, 19.024]]}, "structure_relaxed_in_r2scan": {"lattice_angstrom": [[4.783, 2.761, 0.0], [-6.377, 11.045, 0.0], [1.233, -2.929, 34.371]], "species": ["O", "O", "O", "O", "O", "O", "Ru", "Ru", "Ru", "Ru", "Ru", "Ru", "O", "O", "O", "O", "O", "O", "O", "O", "O", "Ga", "Ga", "Ga", "Ga", "Ga", "Ga", "Ga", "Ga", "N", "O", "N", "N", "N", "N", "N", "Ga", "Ga", "Ga", "Ga", "Ga", "Ga", "Ga", "N", "N", "Ga", "N", "N", "N", "N", "N", "N", "Ga", "Ga", "Ga", "Ga", "Ga", "Ga", "Ga", "Ga", "N", "N", "N", "N", "N", "N", "N", "N", "Ga", "Ga", "Ga", "Ga", "Ga", "Ga", "Ga", "Ga", "N", "N", "N", "N", "N", "N", "N", "N", "Ga", "Ga", "Ga", "Ga", "Ga", "Ga", "Ga", "Ga", "N", "N", "N", "N", "N", "N", "N", "N", "Ga", "Ga", "Ga", "Ga", "Ga", "Ga", "Ga", "Ga", "N", "N", "N", "N", "N", "N", "N", "N", "Ga", "Ga", "Ga", "Ga", "Ga", "Ga", "Ga", "Ga", "N", "N", "N", "N", "N", "N", "N", "N", "Ga", "Ga", "Ga", "Ga", "Ga", "Ga", "Ga", "Ga", "N", "N", "N", "N", "N", "N", "N", "N", "Ga", "Ga", "Ga", "O", "O", "O", "Ga", "Ga", "Ga", "Ga", "Ga", "O", "O", "O", "O", "O", "O", "O", "O", "O", "O", "O", "Ru", "Ru", "Ru", "Ru", "Ru", "Ru", "O", "O", "O", "O", "O", "O", "O", "O", "O", "O", "O", "O", "Ru", "Ru", "Ru", "Ru", "Ru", "Ru", "O", "O", "O", "O", "O", "O", "O", "O", "O", "O", "O", "O", "Ru", "Ru", "Ru", "Ru", "Ru", "Ru", "O", "O", "O", "O", "O", "O"], "cartesian_positions_angstrom": [[-1.381, 7.29, -14.532], [0.862, 8.923, -14.524], [0.7, 3.635, -14.338], [2.953, 5.321, -14.304], [-1.243, 12.545, -14.323], [-3.444, 10.906, -14.323], [0.304, 7.374, -13.64], [-2.997, 7.579, -13.64], [2.483, 3.639, -13.542], [-5.123, 11.361, -13.54], [-1.636, 10.807, -13.539], [-0.98, 4.171, -13.533], [-0.291, 5.79, -12.651], [-4.651, 7.8, -12.575], [2.054, 1.969, -12.575], [-0.426, 0.745, -12.531], [-2.774, 4.84, -12.555], [-1.92, 8.935, -12.555], [1.779, 4.483, -11.815], [-4.527, 10.432, -11.876], [-0.119, 3.67, -10.093], [-4.707, 8.723, -10.993], [1.764, 2.752, -10.83], [0.137, 5.517, -10.863], [-3.026, 5.417, -10.78], [0.058, 0.117, -10.779], [-1.617, 8.373, -10.779], [3.04, 5.34, -10.665], [-3.3, 11.114, -10.612], [-1.623, 11.989, -10.186], [0.08, 9.052, -10.1], [-1.543, 6.482, -10.17], [1.599, 6.44, -9.98], [-3.139, 9.228, -9.98], [1.544, 1.061, -9.916], [3.263, 3.614, -9.895], [-1.582, 6.46, -8.188], [-1.597, 11.966, -8.173], [1.593, 6.441, -8.069], [-3.189, 9.203, -8.08], [1.568, 0.954, -8.034], [3.208, 3.645, -8.02], [0.021, 9.192, -8.13], [-3.169, 5.54, -7.492], [-0.019, 5.518, -7.491], [-0.015, 3.673, -8.07], [-1.569, 8.28, -7.492], [-0.013, 11.024, -7.508], [3.191, 5.52, -7.444], [-3.183, 11.057, -7.465], [-1.578, 13.765, -7.412], [1.567, 2.794, -7.408], [-4.789, 8.276, -5.531], [-3.18, 11.047, -5.514], [-3.183, 5.534, -5.524], [-1.586, 8.281, -5.526], [-1.594, 2.762, -5.492], [-0.011, 5.525, -5.518], [0.01, -0.021, -5.482], [1.585, 2.77, -5.472], [-1.586, 11.949, -4.86], [-4.776, 11.966, -4.864], [0.003, 9.202, -4.881], [-3.188, 9.197, -4.89], [1.587, 6.449, -4.885], [-1.594, 6.447, -4.877], [3.195, 3.682, -4.863], [-0.009, 3.694, -4.86], [-1.594, 11.965, -2.917], [-4.783, 11.965, -2.917], [0.0, 9.204, -2.917], [-3.188, 9.204, -2.917], [1.594, 6.443, -2.917], [-1.594, 6.443, -2.917], [3.188, 3.682, -2.917], [0.0, 3.682, -2.917], [-4.783, 8.284, -2.277], [-3.188, 11.045, -2.277], [-3.188, 5.522, -2.277], [-1.594, 8.284, -2.277], [-1.594, 2.761, -2.277], [0.0, 5.522, -2.277], [0.0, 0.0, -2.277], [1.594, 2.761, -2.277], [-4.783, 8.284, -0.32], [-3.188, 11.045, -0.32], [-3.188, 5.522, -0.32], [-1.594, 8.284, -0.32], [-1.594, 2.761, -0.32], [0.0, 5.522, -0.32], [0.0, 0.0, -0.32], [1.594, 2.761, -0.32], [-1.594, 11.965, 0.32], [-4.783, 11.965, 0.32], [0.0, 9.204, 0.32], [-3.188, 9.204, 0.32], [1.594, 6.443, 0.32], [-1.594, 6.443, 0.32], [3.188, 3.682, 0.32], [0.0, 3.682, 0.32], [-1.594, 11.965, 2.277], [-4.783, 11.965, 2.277], [0.0, 9.204, 2.277], [-3.188, 9.204, 2.277], [1.594, 6.443, 2.277], [-1.594, 6.443, 2.277], [3.188, 3.682, 2.277], [0.0, 3.682, 2.277], [-4.783, 8.284, 2.917], [-3.188, 11.045, 2.917], [-3.188, 5.522, 2.917], [-1.594, 8.284, 2.917], [-1.594, 2.761, 2.917], [0.0, 5.522, 2.917], [0.0, 0.0, 2.917], [1.594, 2.761, 2.917], [-4.792, 8.285, 4.867], [-3.192, 11.037, 4.867], [-3.174, 5.515, 4.891], [-1.593, 8.264, 4.857], [-1.589, 2.762, 4.873], [0.003, 5.527, 4.873], [-0.017, 0.011, 4.857], [1.594, 2.778, 4.891], [-1.607, 11.984, 5.485], [-4.794, 11.964, 5.468], [-0.008, 9.196, 5.468], [-3.179, 9.184, 5.485], [1.602, 6.425, 5.523], [-1.576, 6.441, 5.547], [3.196, 3.699, 5.547], [-0.012, 3.698, 5.523], [-0.036, 9.187, 7.402], [-4.816, 11.944, 7.402], [-0.021, 3.727, 7.486], [-1.631, 12.008, 7.433], [1.622, 6.404, 7.486], [-3.171, 9.152, 7.433], [-1.546, 6.448, 7.53], [3.216, 3.722, 7.53], [1.57, 2.756, 7.982], [-0.047, 11.039, 7.978], [1.577, 8.267, 7.982], [-3.218, 11.008, 7.978], [0.011, 0.023, 8.196], [0.055, 5.533, 8.245], [-1.558, 2.806, 8.245], [-1.57, 8.283, 8.196], [1.575, 2.68, 9.87], [-0.107, 10.975, 9.895], [-3.269, 5.548, 9.87], [-3.301, 7.346, 10.145], [3.116, 1.753, 10.145], [1.821, 4.395, 10.433], [-3.304, 10.988, 9.894], [-1.636, 13.739, 10.275], [-1.674, 8.283, 10.276], [-1.556, 2.895, 10.311], [0.134, 5.491, 10.311], [-4.762, 9.977, 10.42], [-1.661, 4.904, 10.433], [-1.712, 10.218, 10.42], [0.084, 1.882, 10.683], [0.077, 7.417, 10.683], [0.159, 4.757, 12.123], [2.604, 6.046, 12.123], [-1.973, 8.224, 12.178], [-4.054, 11.786, 12.329], [-1.837, 13.51, 12.178], [0.207, 9.928, 12.329], [0.654, 1.228, 13.028], [-1.534, 4.92, 13.011], [-0.204, 8.238, 13.029], [1.898, 4.497, 13.011], [-2.352, 11.859, 13.129], [-3.66, 8.603, 13.129], [1.457, 2.828, 13.846], [-2.734, 10.182, 13.935], [-3.2, 5.375, 13.846], [-0.676, 6.53, 13.83], [-1.061, 1.674, 13.829], [-5.304, 9.111, 13.936], [-3.033, 7.96, 14.827], [-5.177, 11.65, 14.795], [-0.941, 4.278, 14.73], [-0.471, 9.024, 14.796], [-2.598, 12.725, 14.826], [1.64, 5.331, 14.729], [-2.133, 9.505, 15.671], [2.098, 2.15, 15.616], [-0.04, 5.821, 15.56], [-5.592, 9.97, 15.67], [-1.356, 2.578, 15.561], [-3.467, 6.27, 15.616], [-3.8, 9.987, 16.522], [0.429, 2.592, 16.42], [-1.679, 6.288, 16.462], [-1.222, 11.047, 16.524], [3.008, 3.688, 16.463], [0.867, 7.361, 16.417], [-1.549, 8.809, 17.435], [-3.696, 12.515, 17.412], [0.583, 5.124, 17.306], [-3.764, 7.114, 17.414], [-5.906, 10.824, 17.435], [-1.648, 3.468, 17.304], [-0.643, 10.348, 18.291], [3.588, 3.012, 18.258], [1.475, 6.678, 18.158], [-4.119, 10.839, 18.282], [0.137, 3.462, 18.162], [-1.968, 7.133, 18.255], [-2.31, 10.847, 19.12], [1.905, 3.455, 19.081], [-0.186, 7.095, 19.061], [-4.53, 9.153, 19.126], [-0.352, 1.811, 19.06], [-2.428, 5.456, 19.079]]}}, {"contact_face": "(101)", "contact_strains_percent": [6.8, 1.3], "area_angstrom2": 52.8, "formula": "Ga52N46O48Ru20", "electron_barrier_eV": 2.76, "hole_barrier_eV": 0.39, "interface_energy_J_per_m2": -1.12, "rough_electron_barrier_at_the_opposite_face_eV": 0.4, "k_mesh": [6, 4, 1], "largest_force_eV_per_angstrom": 0.051, "relaxation_settled": true, "thickest_mixed_layer_angstrom": 1.1, "contact_atoms": 68, "contact_atoms_over_3.6_angstrom_from_the_semiconductors": 36, "structure_from_the_learned_potential": {"lattice_angstrom": [[4.783, 2.761, 0.0], [-4.783, 8.284, 0.0], [1.691, -0.72, 35.643]], "species": ["O", "O", "O", "O", "Ru", "Ru", "Ru", "Ru", "O", "O", "O", "O", "O", "O", "Ga", "O", "Ga", "Ga", "Ga", "Ga", "Ga", "N", "N", "N", "N", "O", "Ga", "Ga", "Ga", "Ga", "Ga", "N", "N", "Ga", "N", "N", "N", "N", "Ga", "Ga", "Ga", "Ga", "Ga", "Ga", "N", "N", "N", "N", "N", "N", "Ga", "Ga", "Ga", "Ga", "Ga", "Ga", "N", "N", "N", "N", "N", "N", "Ga", "Ga", "Ga", "Ga", "Ga", "Ga", "N", "N", "N", "N", "N", "N", "Ga", "Ga", "Ga", "Ga", "Ga", "Ga", "N", "N", "N", "N", "N", "N", "Ga", "Ga", "Ga", "Ga", "Ga", "Ga", "N", "N", "N", "N", "N", "N", "Ga", "Ga", "Ga", "Ga", "Ga", "Ga", "N", "N", "N", "N", "N", "N", "Ga", "Ga", "Ga", "Ga", "O", "O", "O", "O", "O", "O", "O", "O", "Ru", "Ru", "Ru", "Ru", "O", "O", "O", "O", "O", "O", "O", "O", "Ru", "Ru", "Ru", "Ru", "O", "O", "O", "O", "O", "O", "O", "O", "Ru", "Ru", "Ru", "Ru", "O", "O", "O", "O", "O", "O", "O", "O", "Ru", "Ru", "Ru", "Ru", "O", "O", "O", "O"], "cartesian_positions_angstrom": [[-4.736, 8.122, -14.13], [0.026, 5.436, -14.148], [2.423, 6.724, -14.181], [2.357, 1.277, -14.183], [3.012, 3.007, -13.521], [-0.53, 3.668, -13.53], [0.631, 7.206, -13.599], [-2.9, 7.762, -13.593], [-1.168, 7.587, -12.649], [1.238, 3.399, -12.556], [-3.459, 6.012, -12.63], [-1.109, 1.958, -12.566], [-1.15, 4.483, -11.838], [3.323, 1.98, -11.823], [1.723, 2.784, -10.837], [-3.269, 9.19, -10.157], [-1.583, 2.768, -10.874], [-1.404, 8.322, -10.912], [-3.091, 5.551, -10.815], [4.602, 2.693, -10.57], [-0.091, 5.467, -10.651], [1.55, 6.398, -10.215], [3.155, 3.791, -9.947], [0.086, 9.17, -10.01], [-1.602, 6.521, -10.05], [0.106, 3.566, -9.904], [1.589, 6.441, -8.168], [3.173, 3.717, -8.039], [0.019, 9.174, -8.081], [-1.61, 6.458, -8.112], [0.01, 3.658, -7.983], [0.002, 5.526, -7.507], [4.782, 2.757, -7.486], [1.594, 0.911, -8.042], [1.606, 2.737, -7.448], [-1.617, 2.789, -7.452], [1.607, 8.258, -7.479], [-1.6, 8.29, -7.475], [1.601, 8.275, -5.513], [-1.592, 8.281, -5.498], [3.176, 5.534, -5.487], [0.003, 5.533, -5.516], [0.002, -0.005, -5.501], [1.599, 2.752, -5.474], [0.004, 9.2, -4.888], [-3.188, 9.196, -4.878], [1.586, 6.444, -4.873], [-1.593, 6.441, -4.888], [3.192, 3.683, -4.884], [0.001, 3.686, -4.889], [0.0, 9.204, -2.917], [-3.188, 9.204, -2.917], [1.594, 6.443, -2.917], [-1.594, 6.443, -2.917], [3.188, 3.682, -2.917], [0.0, 3.682, -2.917], [1.594, 8.284, -2.277], [-1.594, 8.284, -2.277], [3.188, 5.522, -2.277], [0.0, 5.522, -2.277], [0.0, 0.0, -2.277], [1.594, 2.761, -2.277], [1.594, 8.284, -0.32], [-1.594, 8.284, -0.32], [3.188, 5.522, -0.32], [0.0, 5.522, -0.32], [0.0, 0.0, -0.32], [1.594, 2.761, -0.32], [0.0, 9.204, 0.32], [-3.188, 9.204, 0.32], [1.594, 6.443, 0.32], [-1.594, 6.443, 0.32], [3.188, 3.682, 0.32], [0.0, 3.682, 0.32], [0.0, 9.204, 2.277], [-3.188, 9.204, 2.277], [1.594, 6.443, 2.277], [-1.594, 6.443, 2.277], [3.188, 3.682, 2.277], [0.0, 3.682, 2.277], [1.594, 8.284, 2.917], [-1.594, 8.284, 2.917], [3.188, 5.522, 2.917], [0.0, 5.522, 2.917], [0.0, 0.0, 2.917], [1.594, 2.761, 2.917], [1.596, 8.281, 4.88], [-1.597, 8.281, 4.888], [3.183, 5.524, 4.888], [-0.004, 5.528, 4.88], [0.007, 0.007, 4.873], [1.602, 2.766, 4.873], [0.005, 9.214, 5.481], [-3.193, 9.219, 5.504], [1.581, 6.447, 5.515], [-1.599, 6.432, 5.516], [3.197, 3.673, 5.504], [0.009, 3.685, 5.482], [-0.052, 3.645, 7.435], [-0.061, 9.182, 7.435], [-3.119, 9.201, 7.47], [3.218, 3.748, 7.472], [1.629, 6.402, 7.495], [-1.615, 6.497, 7.497], [-1.59, 8.292, 8.075], [-1.588, 2.766, 8.076], [1.545, 8.29, 8.087], [-0.022, 5.482, 8.088], [-4.738, 8.276, 8.086], [1.607, 2.808, 8.086], [-0.101, 5.371, 9.965], [1.41, 8.275, 9.964], [-4.63, 8.266, 9.965], [1.653, 2.905, 9.966], [-1.706, 5.739, 10.687], [0.929, 6.701, 10.687], [3.272, 2.654, 10.725], [0.744, 1.511, 10.725], [0.725, 9.614, 11.153], [0.715, 4.109, 11.156], [3.161, 5.346, 11.862], [-1.758, 8.35, 11.866], [-2.106, 6.642, 12.416], [1.511, 5.902, 12.415], [0.106, 2.35, 12.411], [-1.104, 9.964, 12.41], [-0.128, 0.538, 13.145], [1.997, 2.386, 13.146], [-2.481, 4.793, 13.173], [-0.278, 6.499, 13.173], [-0.38, 9.278, 14.126], [1.996, 5.175, 14.198], [-2.496, 7.425, 14.197], [-0.128, 3.314, 14.127], [-4.223, 8.131, 14.885], [-1.838, 4.029, 14.908], [1.74, 3.326, 14.887], [-0.621, 7.442, 14.905], [1.505, 1.472, 15.618], [-0.867, 5.607, 15.65], [3.62, 3.329, 15.619], [1.232, 7.491, 15.65], [-3.591, 7.459, 16.629], [-1.187, 3.318, 16.624], [-0.91, 8.358, 16.623], [1.475, 4.207, 16.63], [-2.629, 9.062, 17.35], [-0.228, 4.911, 17.375], [3.344, 4.24, 17.351], [0.948, 8.396, 17.375], [3.095, 2.391, 18.107], [0.709, 6.532, 18.118], [0.427, 1.482, 18.106], [-1.963, 5.634, 18.121], [-1.97, 8.312, 19.068], [0.443, 4.132, 19.082], [0.611, 9.362, 19.084], [3.027, 5.183, 19.068], [-1.124, 9.911, 19.858], [1.283, 5.744, 19.852], [0.051, 2.356, 19.861], [-2.355, 6.525, 19.856], [4.35, 3.352, 20.545], [1.879, 7.54, 20.511], [1.888, 2.084, 20.542], [-0.504, 6.14, 20.516]]}, "structure_relaxed_in_r2scan": {"lattice_angstrom": [[4.783, 2.761, 0.0], [-4.783, 8.284, 0.0], [1.76, -0.635, 35.59]], "species": ["O", "O", "O", "O", "Ru", "Ru", "Ru", "Ru", "O", "O", "O", "O", "O", "O", "Ga", "O", "Ga", "Ga", "Ga", "Ga", "Ga", "N", "N", "N", "N", "O", "Ga", "Ga", "Ga", "Ga", "Ga", "N", "N", "Ga", "N", "N", "N", "N", "Ga", "Ga", "Ga", "Ga", "Ga", "Ga", "N", "N", "N", "N", "N", "N", "Ga", "Ga", "Ga", "Ga", "Ga", "Ga", "N", "N", "N", "N", "N", "N", "Ga", "Ga", "Ga", "Ga", "Ga", "Ga", "N", "N", "N", "N", "N", "N", "Ga", "Ga", "Ga", "Ga", "Ga", "Ga", "N", "N", "N", "N", "N", "N", "Ga", "Ga", "Ga", "Ga", "Ga", "Ga", "N", "N", "N", "N", "N", "N", "Ga", "Ga", "Ga", "Ga", "Ga", "Ga", "N", "N", "N", "N", "N", "N", "Ga", "Ga", "Ga", "Ga", "O", "O", "O", "O", "O", "O", "O", "O", "Ru", "Ru", "Ru", "Ru", "O", "O", "O", "O", "O", "O", "O", "O", "Ru", "Ru", "Ru", "Ru", "O", "O", "O", "O", "O", "O", "O", "O", "Ru", "Ru", "Ru", "Ru", "O", "O", "O", "O", "O", "O", "O", "O", "Ru", "Ru", "Ru", "Ru", "O", "O", "O", "O"], "cartesian_positions_angstrom": [[-4.772, 8.004, -14.042], [-0.018, 5.386, -14.159], [2.407, 6.636, -14.152], [2.264, 1.243, -14.086], [3.0, 2.959, -13.518], [-0.532, 3.637, -13.533], [0.633, 7.15, -13.567], [-2.941, 7.754, -13.46], [-1.109, 7.545, -12.661], [1.245, 3.42, -12.554], [-3.427, 5.948, -12.616], [-1.086, 1.912, -12.576], [-1.133, 4.435, -11.833], [3.279, 1.963, -11.821], [1.74, 2.794, -10.829], [-3.257, 9.242, -10.048], [-1.582, 2.747, -10.89], [-1.465, 8.333, -10.968], [-3.131, 5.55, -10.79], [4.67, 2.696, -10.688], [-0.112, 5.457, -10.648], [1.538, 6.386, -10.22], [3.205, 3.779, -9.968], [0.052, 9.165, -10.027], [-1.622, 6.514, -10.054], [0.129, 3.59, -9.887], [1.586, 6.436, -8.182], [3.189, 3.709, -8.069], [0.004, 9.182, -8.109], [-1.62, 6.466, -8.123], [0.015, 3.661, -7.986], [-0.004, 5.531, -7.502], [4.785, 2.756, -7.473], [1.589, 0.922, -8.058], [1.612, 2.748, -7.439], [-1.615, 2.786, -7.457], [1.596, 8.258, -7.487], [-1.606, 8.293, -7.469], [1.595, 8.274, -5.523], [-1.595, 8.283, -5.504], [3.173, 5.532, -5.495], [-0.002, 5.534, -5.519], [0.002, -0.006, -5.505], [1.601, 2.754, -5.477], [0.003, 9.199, -4.887], [-3.189, 9.198, -4.874], [1.585, 6.444, -4.876], [-1.597, 6.441, -4.89], [3.194, 3.686, -4.881], [-0.001, 3.688, -4.89], [0.0, 9.204, -2.917], [-3.188, 9.204, -2.917], [1.594, 6.443, -2.917], [-1.594, 6.443, -2.917], [3.188, 3.682, -2.917], [0.0, 3.682, -2.917], [1.594, 8.284, -2.277], [-1.594, 8.284, -2.277], [3.188, 5.522, -2.277], [0.0, 5.522, -2.277], [0.0, 0.0, -2.277], [1.594, 2.761, -2.277], [1.594, 8.284, -0.32], [-1.594, 8.284, -0.32], [3.188, 5.522, -0.32], [0.0, 5.522, -0.32], [0.0, 0.0, -0.32], [1.594, 2.761, -0.32], [0.0, 9.204, 0.32], [-3.188, 9.204, 0.32], [1.594, 6.443, 0.32], [-1.594, 6.443, 0.32], [3.188, 3.682, 0.32], [0.0, 3.682, 0.32], [0.0, 9.204, 2.277], [-3.188, 9.204, 2.277], [1.594, 6.443, 2.277], [-1.594, 6.443, 2.277], [3.188, 3.682, 2.277], [0.0, 3.682, 2.277], [1.594, 8.284, 2.917], [-1.594, 8.284, 2.917], [3.188, 5.522, 2.917], [0.0, 5.522, 2.917], [0.0, 0.0, 2.917], [1.594, 2.761, 2.917], [1.593, 8.278, 4.882], [-1.599, 8.28, 4.888], [3.182, 5.521, 4.888], [-0.006, 5.525, 4.882], [0.006, 0.006, 4.876], [1.602, 2.764, 4.876], [0.003, 9.211, 5.481], [-3.191, 9.217, 5.508], [1.583, 6.442, 5.515], [-1.6, 6.433, 5.515], [3.198, 3.673, 5.508], [0.008, 3.68, 5.481], [-0.054, 3.64, 7.434], [-0.063, 9.178, 7.434], [-3.117, 9.198, 7.479], [3.219, 3.747, 7.479], [1.629, 6.397, 7.496], [-1.617, 6.496, 7.496], [-1.589, 8.288, 8.091], [-1.588, 2.764, 8.091], [1.544, 8.285, 8.082], [-0.024, 5.479, 8.082], [-4.736, 8.271, 8.094], [1.607, 2.808, 8.095], [-0.111, 5.356, 9.952], [1.394, 8.272, 9.952], [-4.616, 8.262, 9.968], [1.658, 2.917, 9.969], [-1.718, 5.735, 10.677], [0.919, 6.691, 10.677], [3.284, 2.696, 10.74], [0.788, 1.496, 10.74], [0.736, 9.605, 11.182], [0.716, 4.119, 11.181], [3.164, 5.373, 11.922], [-1.737, 8.338, 11.922], [-2.109, 6.635, 12.391], [1.502, 5.902, 12.391], [0.106, 2.337, 12.397], [-1.11, 9.968, 12.396], [-0.125, 0.515, 13.136], [1.977, 2.395, 13.136], [-2.481, 4.83, 13.158], [-0.247, 6.483, 13.159], [-0.391, 9.271, 14.126], [1.979, 5.153, 14.192], [-2.516, 7.42, 14.194], [-0.14, 3.309, 14.125], [-4.228, 8.12, 14.874], [-1.84, 4.022, 14.88], [1.729, 3.324, 14.873], [-0.623, 7.44, 14.884], [1.515, 1.476, 15.598], [-0.861, 5.614, 15.615], [3.631, 3.336, 15.599], [1.244, 7.487, 15.619], [-3.616, 7.443, 16.616], [-1.216, 3.303, 16.604], [-0.934, 8.335, 16.61], [1.45, 4.19, 16.618], [-2.627, 9.059, 17.337], [-0.238, 4.911, 17.349], [3.347, 4.241, 17.334], [0.948, 8.385, 17.353], [3.135, 2.388, 18.076], [0.719, 6.531, 18.081], [0.45, 1.513, 18.068], [-1.956, 5.648, 18.072], [-1.972, 8.326, 19.055], [0.422, 4.19, 19.067], [0.652, 9.312, 19.078], [3.053, 5.174, 19.045], [-1.067, 9.92, 19.825], [1.315, 5.795, 19.824], [0.104, 2.388, 19.822], [-2.274, 6.544, 19.816], [4.438, 3.375, 20.48], [2.003, 7.545, 20.462], [1.957, 2.136, 20.484], [-0.449, 6.284, 20.486]]}}], "notes_on_the_results": {"notes": ["at hole barriers under 0.55 eV the Fermi level is inside r²SCAN's own valence band, whose holes may hold the barrier up", "a negative interface energy may mean that the two crystals gain by reacting, or may come from where a free chemical potential was put in its range. The barrier is that of the arrangements found, and another search could give a different one", "the search could add or remove atoms at the chemical potentials given, as if from a reservoir, and the interface energy includes what that gained; had the two crystals been their only source, with pure elements left over, the same cells would give 0.63 J/m², or less if those elements reacted in turn"]}, "run_times": ["structure search with the learned potential PET-MAD, 2 runs (166 to 218 atoms): 748 to 1,052 s each on 16 vCPUs (AMD EPYC).", "r²SCAN relaxation in our DFT code, 2 runs (166 to 218 atoms): 441 to 490 s each on 16 vCPUs (AMD EPYC).", "r²SCAN single point in our DFT code (218 atoms): 1,076 s on 16 vCPUs (AMD EPYC).", "r²SCAN single point in our DFT code (166 atoms): 386 s on 16 vCPUs (Intel Xeon)."]}